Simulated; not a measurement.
{"formula": "Y3Se2S", "space_group": "P-3m1", "property": "plasma frequency and Fermi velocity", "method": {"name": "r²SCAN", "program": "The DFT code and BoltzTraP2 26.3.1", "known_error": "In our tests on 28 metals, its plasma frequencies missed the measured ones by 13% in the median and were mostly too high, most of all in the magnets Fe and FeSn, at 1.7 and 2.6 times the measured."}, "notes": ["BoltzTraP2 interpolated the bands from 2719 irreducible k-points. The sums over the Fermi surface are at 300 K, without spin–orbit coupling. The plasma frequency is Drude's, unscreened. All electrons are taken to have one mean free path λ, which isn't calculated. Correlations that make electrons heavier are left out."], "values": {"plasma_frequency_eV": 5.5, "rms_fermi_velocity_1e5_m_per_s": 7.23, "resistivity_times_mean_free_path_1e-16_ohm_m2": 12.5, "lowest_plasma_frequency_eV": 5.42, "highest_plasma_frequency_eV": 5.53, "resistivity_times_mean_free_path_along_best_axis_1e-16_ohm_m2": 12.4, "resistivity_times_mean_free_path_along_worst_axis_1e-16_ohm_m2": 12.9}, "structure": {"cell": {"a": 4.008, "c": 9.893}, "sites": [["Y", "1a", 0, 0, 0], ["Y", "2d", "1/3", "2/3", 0.3479], ["Se", "2d", "1/3", "2/3", 0.8282], ["S", "1b", 0, 0, 0.5]], "relaxed_in": "r²SCAN", "starting_structure": "a calculated one from the Open Quantum Materials Database"}, "ground_state": {"method": "r²SCAN", "program": "dft", "energy_above_hull_meV_per_atom": 16, "magnetic_order": "none"}, "notes_on_the_results": {"notes": ["The plasma frequency is 5.53 eV in the ab plane and 5.42 along c, with a root mean square of 5.50. On their own k-mesh, these sums have 0.51 states per eV and atom at the Fermi level.", "The resistivity times λ is 12.4 × 10⁻¹⁶ Ω m² in the ab plane and 12.9 along c, with a harmonic mean of 12.5."]}, "run_times": {"this_property": ["r²SCAN single point with band energies, 2 runs (6 atoms, 400 k-points): 11 s (bands at 69 k-points) and 16 s (bands at 183 k-points) on 4 vCPUs (AMD EPYC).", "r²SCAN single point with band energies, 8 runs (6 atoms, 400 k-points): from 7 s (bands at 320 k-points) to 17 s (bands at 1,360 k-points) on 16 vCPUs (AMD EPYC), summing to 96 s.", "BoltzTraP2, band interpolation and Boltzmann transport, 5 runs (6 atoms, 6 bands): from 8 s (69 irreducible k-points) to 56 s (2,719 irreducible k-points) on 4 vCPUs (AMD EPYC), summing to 1.7 min.", "Together these used 34 vCPU-minutes."]}}